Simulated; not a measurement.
{"formula": "RbCa2Ta3O10", "space_group": "P4/mmm", "property": "infrared spectrum", "method": {"name": "r²SCAN, from the harmonic vibrations at Γ and the Born charges", "program": "dft", "known_error": "In our tests of r²SCAN on 200 measured infrared and Raman lines of 41 crystals, half of the frequencies were within 1.6% and nine in ten within 7%, soft ones worst, but no intensity was compared with a measurement."}, "notes": ["By symmetry, the optical modes are 5A1g + B1g + 6Eg, seen in Raman spectra alone; 7A2u + 9Eu, seen in infrared spectra alone; and 2B2u, seen in neither.", "Only a few kinds of bond are examined in naming a mode's motion, so it may also stretch others.", "The lines are at their harmonic, transverse frequencies, and a negative one is imaginary. Stability away from Γ wasn't calculated. Intensities are areas, averaged over directions and for a mole of the formula as it's written. A relative one has the largest as 100, and is null where symmetry forbids the line. Brackets give the direction of the field that is absorbed. Only the main shares of the kinetic energy are given.", "The values leave out spin–orbit coupling.", "The remaining notes are on the crystal's structure and ground state.", "The gap in r²SCAN is typically 20 to 30% too narrow, by our tests."], "caution": "Some of these results are doubtful; see the notes after them.", "values": {"infrared_active_lines": 16, "strongest_line_cm-1": null, "as_calculated_for_the_unstable_structure": {"strongest_line_cm-1": 197, "its_intensity_km_per_mol": 4153, "total_intensity_km_per_mol": 19524, "highest_polar_longitudinal_frequency_cm-1": 930, "lines": [{"frequency_cm-1": -79, "symmetry": "Eu (⊥ c)", "relative_intensity": 56, "raman_active": false, "kinetic_energy": "O 68%, Ca 28%"}, {"frequency_cm-1": 33, "symmetry": "Eg", "relative_intensity": null, "raman_active": true, "kinetic_energy": "Ta 57%, Ca 31%"}, {"frequency_cm-1": 36, "symmetry": "Eu (⊥ c)", "relative_intensity": 0, "raman_active": false, "kinetic_energy": "Rb 90%"}, {"frequency_cm-1": 60, "symmetry": "A2u (∥ c)", "relative_intensity": 4, "raman_active": false, "kinetic_energy": "Rb 84%"}, {"frequency_cm-1": 79, "symmetry": "Eu (⊥ c)", "relative_intensity": 19, "raman_active": false, "kinetic_energy": "Ta 79%"}, {"frequency_cm-1": 90, "symmetry": "A1g", "relative_intensity": null, "raman_active": true, "kinetic_energy": "Ta 75%, O 19%"}, {"frequency_cm-1": 107, "symmetry": "Eg", "relative_intensity": null, "raman_active": true, "kinetic_energy": "Ca 63%, Ta 24%"}, {"frequency_cm-1": 116, "symmetry": "Eu (⊥ c)", "relative_intensity": 2, "raman_active": false, "kinetic_energy": "O 55%, Ca 30%, Ta 15%"}, {"frequency_cm-1": 131, "symmetry": "A2u (∥ c)", "relative_intensity": 0, "raman_active": false, "kinetic_energy": "Ta 75%, O 20%"}, {"frequency_cm-1": 187, "symmetry": "B2u", "relative_intensity": null, "raman_active": false, "kinetic_energy": "O 100%"}, {"frequency_cm-1": 193, "symmetry": "A2u (∥ c)", "relative_intensity": 1, "raman_active": false, "kinetic_energy": "Ca 85%"}, {"frequency_cm-1": 197, "symmetry": "Eu (⊥ c)", "relative_intensity": 100, "raman_active": false, "kinetic_energy": "O 60%, Ta 26%"}, {"frequency_cm-1": 198, "symmetry": "Eg", "relative_intensity": null, "raman_active": true, "kinetic_energy": "O 95%"}, {"frequency_cm-1": 204, "symmetry": "Eu (⊥ c)", "relative_intensity": 4, "raman_active": false, "kinetic_energy": "O 99%"}, {"frequency_cm-1": 215, "symmetry": "A1g", "relative_intensity": null, "raman_active": true, "kinetic_energy": "Ca 87%"}, {"frequency_cm-1": 222, "symmetry": "Eg", "relative_intensity": null, "raman_active": true, "kinetic_energy": "O 86%"}, {"frequency_cm-1": 241, "symmetry": "Eu (⊥ c)", "relative_intensity": 17, "raman_active": false, "kinetic_energy": "O 90%"}, {"frequency_cm-1": 287, "symmetry": "Eg", "relative_intensity": null, "raman_active": true, "kinetic_energy": "O 95%"}, {"frequency_cm-1": 311, "symmetry": "B1g", "relative_intensity": null, "raman_active": true, "kinetic_energy": "O 100%"}, {"frequency_cm-1": 311, "symmetry": "B2u", "relative_intensity": null, "raman_active": false, "kinetic_energy": "O 100%"}, {"frequency_cm-1": 366, "symmetry": "A2u (∥ c)", "relative_intensity": 18, "raman_active": false, "kinetic_energy": "O 79%, Ta 20%"}, {"frequency_cm-1": 436, "symmetry": "A2u (∥ c)", "relative_intensity": 12, "raman_active": false, "kinetic_energy": "O 86%"}, {"frequency_cm-1": 467, "symmetry": "A1g", "relative_intensity": null, "raman_active": true, "kinetic_energy": "O 88%"}, {"frequency_cm-1": 617, "symmetry": "Eu (⊥ c)", "relative_intensity": 77, "raman_active": false, "kinetic_energy": "O 99%", "motion": "stretches Ta–O"}, {"frequency_cm-1": 618, "symmetry": "Eg", "relative_intensity": null, "raman_active": true, "kinetic_energy": "O 99%", "motion": "stretches Ta–O"}, {"frequency_cm-1": 658, "symmetry": "A2u (∥ c)", "relative_intensity": 59, "raman_active": false, "kinetic_energy": "O 93%", "motion": "stretches Ta–O"}, {"frequency_cm-1": 680, "symmetry": "Eu (⊥ c)", "relative_intensity": 89, "raman_active": false, "kinetic_energy": "O 99%", "motion": "stretches Ta–O"}, {"frequency_cm-1": 789, "symmetry": "A1g", "relative_intensity": null, "raman_active": true, "kinetic_energy": "O 98%", "motion": "stretches Ta–O"}, {"frequency_cm-1": 900, "symmetry": "A2u (∥ c)", "relative_intensity": 11, "raman_active": false, "kinetic_energy": "O 93%", "motion": "stretches Ta–O"}, {"frequency_cm-1": 936, "symmetry": "A1g", "relative_intensity": null, "raman_active": true, "kinetic_energy": "O 92%", "motion": "stretches Ta–O"}]}}, "structure": {"cell": {"a": 3.902, "c": 15.117}, "sites": [["Rb", "1a", 0, 0, 0], ["Ca", "2g", 0, 0, 0.3501], ["Ta", "1d", 0.5, 0.5, 0.5], ["Ta", "2h", 0.5, 0.5, 0.219], ["O", "2e", 0, 0.5, 0.5], ["O", "2h", 0.5, 0.5, 0.1014], ["O", "2h", 0.5, 0.5, 0.371], ["O", "4i", 0, 0.5, 0.2472]], "relaxed_in": "r²SCAN", "starting_structure": "a measured one from the Crystallography Open Database"}, "ground_state": {"method": "r²SCAN", "program": "dft", "energy_above_hull_meV_per_atom": 38, "magnetic_order": "none"}, "notes_on_the_results": {"notes": ["The second strongest line, at 680 cm⁻¹, is 89% as strong as the strongest, so a small error could make them change places. No line or strength counts as a value, since the structure is unstable.", "The Born charges, as means over directions and each element's atoms, are 1.43 for Rb, 2.37 for Ca, 6.45 for Ta and −2.55 for O. A line's dipole needn't follow from the mean Born charges, since their principal values run from 1.24 to 1.81 for Rb, from 5.19 to 7.83 for Ta and from −5.97 to −1.10 for O.", "An imaginary frequency means that in r²SCAN the crystal would distort along that vibration. Moving the atoms along the vibration at 79i cm⁻¹ would lower the space group to Amm2 or Pmm2, or further, depending on how its components are combined."]}, "run_times": {"this_property": ["r²SCAN DFPT Γ-point phonons, permittivity and Born charges with their ground state (16 atoms, 36 k-points, further k-points of its own for the field's response): 53 s on 4 vCPUs (Intel Xeon 6975P-C)."]}}